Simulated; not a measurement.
{"formula": "MgF2", "space_group": "Pbcn", "property": "point defect", "of": {"defect": "interstitial H"}, "method": {"name": "r²SCAN supercell at one k-point, searched from several starting structures in PBEsol, relaxed in VASP, given its energies by single points in our DFT code, corrected for its size, and set against HSE06's band edges", "program": "VASP 6.6.1 for the supercells' structures, with our DFT code for their energies, our DFT code for the band edges and the permittivity, and pydefect 0.10.1 for the correction", "known_error": "Hydrogen's levels were 0.07 eV from measured ones on average in eight semiconductors, though in wide gaps it came out deep where a shallow state is also seen; formation energies were 0.5 eV off for Schottky and Frenkel pairs, nearly all in halides, and a like calculation of neutral oxygen vacancies was 0.8 eV off. All those tests but the oxygen vacancies' had VASP's energies for the supercells, and not our DFT code's. The cells weren't relaxed again in our DFT code, which would usually change the energies only slightly. A capture's relaxation and emission peak are more sensitive to that."}, "notes": ["Charges from +1 to −1 were calculated, in a supercell of 96 atoms whose images lie 10.7 Å apart. There, at one mean-value k-point, away from Γ, VASP relaxed eleven defect structures with PBEsol, and then, with r²SCAN, the best at each charge that the defect held. A relaxation stops, often at its first step in the second functional, once it is predicted to gain under 4 meV more in the first or 8 meV in the second, and that gain is counted. One that runs out of steps may have up to 50 meV left. The size correction (after Kumagai and Oba) uses a static permittivity of 5.3 to 5.5 by axis.", "The remaining notes are on the crystal's structure and ground state.", "The gap of a halide in r²SCAN is typically 25 to 35% too narrow, by our tests."], "caution": "Some of these results are doubtful; see the notes after them.", "structure": {"cell": {"a": 4.582, "b": 5.554, "c": 5.045}, "sites": [["Mg", "4c", 0, 0.1565, 0.25], ["F", "8d", 0.2297, 0.1151, 0.5822]], "relaxed_in": "r²SCAN", "starting_structure": "a calculated one from the Materials Cloud three-dimensional crystals database, as copied in the data set Massive Atomic Diversity"}, "values": {"host_band_gap_eV": 9.66, "stable_charges": [1, -1], "transition_levels": [{"charges": "+1/-1", "above_valence_band_eV": 7.02, "below_conduction_band_eV": 2.64}], "formation_energy_with_fermi_level_at_valence_band_top_eV": {"+1": -3.38, "0": 3.8, "-1": 10.65}, "formation_energy_with_fermi_level_in_mid_gap_eV": 1.45, "growth_for_these_energies": {"favours_the_defect": "most", "chemical_potentials_from_elements_at_0_K_eV": {"H": -0.71}, "in_equilibrium_with": ["H₂ gas at 1000 K and 1 bar"]}, "capture_of_a_carrier": {"charge_before": -1, "captures": "hole", "zero_phonon_line_eV": 6.86, "relaxation_energy_eV": 3.21, "mean_phonon_energy_meV": 46, "huang_rhys_factor": 70.3, "classical_barrier_to_nonradiative_capture_eV": 1.03, "emission_peak_if_radiative_eV": 3.64, "emission_width_at_300_K_eV": 1.07}}, "ground_state": {"method": "r²SCAN", "program": "our DFT code", "energy_above_hull_meV_per_atom": 7, "magnetic_order": "none"}, "notes_on_the_results": {"notes": ["Aligned by the mean electrostatic potential, HSE06's valence-band top lies 1.11 eV below r²SCAN's, and its conduction-band bottom 0.31 eV above r²SCAN's, whose gap is 8.25 eV with the supercell's settings. Unless it is said below, a deep level stays put while those edges move, so its depth changes by that edge's shift.", "The formation energies and levels are from single points in our DFT code with r²SCAN, at the same k-point, on the structures that VASP relaxed: the perfect cell's and the defect's at charges of +1, 0 and −1. The elements' energies are our DFT code's too, as the chemical potentials are. The structures, the spins, the orbitals that decide which states count and the relaxation that follows a capture are VASP's. So are r²SCAN's own gap and band edges above, and the energy by which the perfect crystal traps a carrier, which therefore compares only roughly with the energies here.", "The level (+1/−1) takes more than one electron at once (negative U), and there the charge 0 lies 0.16 eV higher.", "At a charge of +1, it has 2 F at 1.15 to 1.17 Å. At a charge of −1, it has 4 Mg at 2.06 to 2.35 Å and 4 F at 2.15 to 2.47 Å, and 2 F atoms have moved 0.6 to 0.7 Å away from it.", "At a charge of −1 the defect can capture a hole from the valence-band top, which frees 6.86 eV. The atoms then move, by 4.8 amu^½ Å in mass-weighted distance, and give 3.21 eV to phonons, so the emission peaks at 3.64 eV. Of that relaxation, 0.64 eV is the correction for the cell's size, mostly for the ions' polarisation beyond it. The motion and its forces are only those within the cell. By the forces that set off that motion, the phonons' mean energy is 46 meV, and so the Huang–Rhys factor is 70. That makes the band 0.90 eV wide at half its height in the cold, and 1.07 eV at 300 K. The two states' parabolas cross 1.0 eV up, which is the classical barrier to capture without light. Any error in HSE06's gap passes into these energies. This capture is at the level (0/−1), 6.86 eV above the valence-band top and 2.81 eV below the conduction-band bottom. That isn't among the levels above, since the state at a charge of 0 misses being stable by 0.16 eV where it comes nearest. In that state, with one unpaired electron and 66% of the atoms' spin on one H, it has 6 F at 2.07 to 2.16 Å and 2 Mg at 2.32 Å. Stiff modes rule the phonons' mean energy, so the Huang–Rhys factor is a lower bound. The hole is taken from its band's edge, though by this method it first traps itself in this crystal, by 1.80 eV, which would lower the zero-phonon line by as much. In our tests in GaN, this method's emission peaks were 0.15 to 0.9 eV too low.", "H₂ is taken as no richer than at 1000 K and 1 bar, and all else is at 0 K. Steam and hydrogen's other gaseous compounds are counted only as solids at 0 K, so in a crystal that hydrogen reduces easily the true formation energy is higher. With the Fermi level less than 3.38 eV above the valence-band top its energy is below zero, so it would form until it had pushed the Fermi level back.", "Only the nearest neighbours are listed, so longer bonds may be left out. HSE06 often makes so wide a gap too narrow, by a few tenths of an eV or, in the widest, by over 2 eV, so levels may lie further from one edge or both than is given, and one just inside the true gap may be missed. The edges' error also passes into the formation energies of charged states, and of those with a shallow or localised carrier.", "The remaining notes are on the crystal's structure and ground state.", "The crystal lies 7 meV per atom above another structure of this formula, one from the Materials Project in space group P4_2/mnm."]}, "run_times": {"this_property": ["Our DFT code, r²SCAN single point, 5 runs: from 3 s (12 atoms, 72 k-points) to 44 s (97 atoms, 1 k-point, spin-polarised) on 4 vCPUs, summing to 1.9 min.", "Our DFT code, HSE06 single point with band energies (12 atoms, 54 k-points, bands at 1 k-point): 17 s on 16 vCPUs (AMD EPYC).", "Our DFT code, r²SCAN single point with band energies (12 atoms, 192 k-points, bands at 4 k-points): 9 s on 4 vCPUs (AMD EPYC).", "Our DFT code, r²SCAN DFPT Γ-point phonons, permittivity and Born charges with their ground state (12 atoms, 72 k-points, further k-points of its own for the field's response): 13 s on 16 vCPUs (AMD EPYC).", "pydefect, finite-size charge corrections, 12 runs: 2 to 3 s each on 4 vCPUs (AMD EPYC), summing to 33 s.", "Its runs, timed or not, include those on the perfect crystal, and any on an element, but not those behind its hull of competing phases."]}}